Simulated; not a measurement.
{"formula": "RbNaHgF6", "space_group": "P312", "property": "band gap", "method": {"name": "HSE06, without phonons or spin–orbit coupling, but for the values that name the coupling", "program": "dft", "known_error": "We have no test on such magnets, and in our tests on 44 magnetic insulators of 3d metals HSE06 missed the measured gap by 0.7 eV on average."}, "notes": ["The least direct gap is taken within one spin.", "HSE06's band edges were sought on its k-mesh, at points where the ground state's bands lie at or near their edges, and where its own levels pointed to a narrower gap. So a place that symmetry doesn't fix is usually taken from those bands, and is only rough.", "That is with the moments along c, and is only an estimate, since a magnet's band edges may be other states in the two methods.", "Coordinates of k are in the reciprocal axes of the conventional cell.", "The remaining notes are on the crystal's structure and ground state.", "r²SCAN can choose the wrong magnetic order, or give one to a crystal that really has none."], "caution": "The crystal's structure or ground state is in some doubt; see the notes after the results.", "values": {"band_gap_eV": 2.58, "gap_type": "between opposite spins", "valence_top_at": "near k = (0.34, 0.32, 0.15)", "conduction_bottom_at": "near k = (0.66, −0.33, 0.1)", "least_direct_gap_eV": 3.43, "least_direct_gap_at": "near k = (0.66, −0.33, 0.05)", "band_gap_with_spin_orbit_eV": 2.51, "sizes_of_the_largest_moments_within_atomic_spheres_μB": {"Hg": 0.6, "F": 0.24}}, "structure": {"cell": {"a": 5.834, "c": 5.926}, "sites": [["Rb", "1a", 0, 0, 0], ["Na", "1d", "1/3", "2/3", 0.5], ["Hg", "1f", "2/3", "1/3", 0.5], ["F", "6l", 0.3816, 0.0279, 0.6955]], "relaxed_in": "r²SCAN", "starting_structure": "a calculated one from the Alexandria database"}, "ground_state": {"method": "r²SCAN", "program": "dft", "energy_above_hull_meV_per_atom": 25, "band_gap_eV": 1.25, "band_gap_with_spin_orbit_eV": 1.18, "magnetic_order": "ferromagnetic", "kind_of_order_is_decided_in_this_method": false}, "notes_on_the_results": {"notes": ["The valence top is in the majority spin, and the conduction bottom in the other.", "At their nearest, the two edges' k-points lie 0.27 Å⁻¹ apart.", "The gap with spin–orbit coupling is HSE06's, less the 0.07 eV that the coupling takes from the gap in r²SCAN on this structure.", "The remaining notes are on the crystal's structure and ground state.", "The magnetic order is undecided, since the lowest states are too close to rank with confidence.", "The gap depends on the order: in r²SCAN and on the same k-points, another state, with opposed spins and no net moment, has a gap that is 0.06 eV wider."]}, "run_times": {"this_property": ["HSE06 single point with band energies (9 atoms, 4×4×4 k-mesh, bands at 4 k-points, spin-polarised): 82 s on 16 vCPUs (Intel Xeon)."]}}